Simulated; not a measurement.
{"formula": "Hf2ON2", "space_group": "P1", "property": "electric field gradients and quadrupole couplings", "method": {"name": "r²SCAN", "program": "dft", "known_error": "In our tests on 74 crystals, 83 quadrupole couplings of various elements lay typically 10% from the measured ones, and within 25% four times in five, though small ones can be far off."}, "notes": ["The gradients are for atoms at rest. Vzz is the tensor's principal value of largest size. A coupling is the size of eQVzz/h, for the isotope's tabulated quadrupole moment Q (Stone, IAEA, INDC(NDS)-0833, 2021). A site's number counts its element's sites in the structure's order.", "Spin–orbit coupling is left out, which can move the gradients at and beside Hf. In our tests it moved some heavy elements' by next to nothing, and Bi's in Bi₂Se₃ by over half.", "The remaining notes are on the crystal's structure and ground state.", "The gap in r²SCAN is typically 20 to 30% too narrow, by our tests."], "caution": "Some of these results are doubtful; see the notes after them.", "values": {"sites": {"Hf1": {"Vzz_1e21_V_per_m2": -16.9, "asymmetry": 0.32, "isotope": "177Hf", "quadrupole_coupling_size_MHz": 1375, "highest_NQR_line_MHz": 292}, "Hf2": {"Vzz_1e21_V_per_m2": -30.1, "asymmetry": 0.13, "isotope": "177Hf", "quadrupole_coupling_size_MHz": 2452, "highest_NQR_line_MHz": 524}, "Hf3": {"Vzz_1e21_V_per_m2": 29.4, "asymmetry": 0.58, "isotope": "177Hf", "quadrupole_coupling_size_MHz": 2397, "highest_NQR_line_MHz": 495}, "Hf4": {"Vzz_1e21_V_per_m2": -28.4, "asymmetry": 0.75, "isotope": "177Hf", "quadrupole_coupling_size_MHz": 2316, "highest_NQR_line_MHz": 467}, "Hf5": {"Vzz_1e21_V_per_m2": 26.9, "asymmetry": 0.6, "isotope": "177Hf", "quadrupole_coupling_size_MHz": 2191, "highest_NQR_line_MHz": 452}, "Hf6": {"Vzz_1e21_V_per_m2": 30.5, "asymmetry": 0.23, "isotope": "177Hf", "quadrupole_coupling_size_MHz": 2488, "highest_NQR_line_MHz": 530}, "Hf7": {"Vzz_1e21_V_per_m2": -12.7, "asymmetry": 0.88, "isotope": "177Hf", "quadrupole_coupling_size_MHz": 1034, "highest_NQR_line_MHz": 203}, "Hf8": {"Vzz_1e21_V_per_m2": -13.1, "asymmetry": 0.88, "isotope": "177Hf", "quadrupole_coupling_size_MHz": 1065, "highest_NQR_line_MHz": 209}, "Hf9": {"Vzz_1e21_V_per_m2": -20.9, "asymmetry": 0.73, "isotope": "177Hf", "quadrupole_coupling_size_MHz": 1706, "highest_NQR_line_MHz": 345}, "Hf10": {"Vzz_1e21_V_per_m2": 32.6, "asymmetry": 0.69, "isotope": "177Hf", "quadrupole_coupling_size_MHz": 2654, "highest_NQR_line_MHz": 540}, "Hf11": {"Vzz_1e21_V_per_m2": -21.3, "asymmetry": 0.74, "isotope": "177Hf", "quadrupole_coupling_size_MHz": 1732, "highest_NQR_line_MHz": 350}, "Hf12": {"Vzz_1e21_V_per_m2": -27.9, "asymmetry": 0.19, "isotope": "177Hf", "quadrupole_coupling_size_MHz": 2274, "highest_NQR_line_MHz": 485}, "Hf13": {"Vzz_1e21_V_per_m2": 31.8, "asymmetry": 0.42, "isotope": "177Hf", "quadrupole_coupling_size_MHz": 2595, "highest_NQR_line_MHz": 546}, "Hf14": {"Vzz_1e21_V_per_m2": 29.7, "asymmetry": 0.28, "isotope": "177Hf", "quadrupole_coupling_size_MHz": 2419, "highest_NQR_line_MHz": 514}, "Hf15": {"Vzz_1e21_V_per_m2": -17.3, "asymmetry": 0.72, "isotope": "177Hf", "quadrupole_coupling_size_MHz": 1408, "highest_NQR_line_MHz": 285}, "Hf16": {"Vzz_1e21_V_per_m2": -17.7, "asymmetry": 0.67, "isotope": "177Hf", "quadrupole_coupling_size_MHz": 1440, "highest_NQR_line_MHz": 294}, "O1": {"Vzz_1e21_V_per_m2": 1.82, "asymmetry": 0.88, "isotope": "17O", "quadrupole_coupling_size_MHz": 1.13, "highest_NQR_line_MHz": 0.304}, "O2": {"Vzz_1e21_V_per_m2": -1.96, "asymmetry": 0.91, "isotope": "17O", "quadrupole_coupling_size_MHz": 1.21, "highest_NQR_line_MHz": 0.326}, "O3": {"Vzz_1e21_V_per_m2": -1.79, "asymmetry": 0.95, "isotope": "17O", "quadrupole_coupling_size_MHz": 1.11, "highest_NQR_line_MHz": 0.296}, "O4": {"Vzz_1e21_V_per_m2": 1.84, "asymmetry": 0.94, "isotope": "17O", "quadrupole_coupling_size_MHz": 1.14, "highest_NQR_line_MHz": 0.304}, "O5": {"Vzz_1e21_V_per_m2": -1.94, "asymmetry": 0.81, "isotope": "17O", "quadrupole_coupling_size_MHz": 1.2, "highest_NQR_line_MHz": 0.327}, "O6": {"Vzz_1e21_V_per_m2": -1.67, "asymmetry": 0.84, "isotope": "17O", "quadrupole_coupling_size_MHz": 1.04, "highest_NQR_line_MHz": 0.281}, "O7": {"Vzz_1e21_V_per_m2": 2.32, "asymmetry": 0.68, "isotope": "17O", "quadrupole_coupling_size_MHz": 1.43, "highest_NQR_line_MHz": 0.4}, "O8": {"Vzz_1e21_V_per_m2": -2.3, "asymmetry": 0.98, "isotope": "17O", "quadrupole_coupling_size_MHz": 1.42, "highest_NQR_line_MHz": 0.377}, "N1": {"Vzz_1e21_V_per_m2": 1.73, "asymmetry": 0.64, "Vzz_axis": "at 66° to its shortest bond (to Hf)", "isotope": "14N", "quadrupole_coupling_size_MHz": 0.857, "highest_NQR_line_MHz": 0.779}, "N2": {"Vzz_1e21_V_per_m2": -1.45, "asymmetry": 0.56, "Vzz_axis": "at 29° to its shortest bond (to Hf)", "isotope": "14N", "quadrupole_coupling_size_MHz": 0.719, "highest_NQR_line_MHz": 0.64}, "N3": {"Vzz_1e21_V_per_m2": 1.65, "asymmetry": 0.18, "Vzz_axis": "at 73° to its shortest bond (to Hf)", "isotope": "14N", "quadrupole_coupling_size_MHz": 0.817, "highest_NQR_line_MHz": 0.65}, "N4": {"Vzz_1e21_V_per_m2": 1.53, "asymmetry": 0.73, "Vzz_axis": "at 69° to its shortest bond (to Hf)", "isotope": "14N", "quadrupole_coupling_size_MHz": 0.756, "highest_NQR_line_MHz": 0.704}, "N5": {"Vzz_1e21_V_per_m2": 1.64, "asymmetry": 0.26, "Vzz_axis": "at 88° to its shortest bond (to Hf)", "isotope": "14N", "quadrupole_coupling_size_MHz": 0.813, "highest_NQR_line_MHz": 0.663}, "N6": {"Vzz_1e21_V_per_m2": -0.94, "asymmetry": 0.84, "Vzz_axis": "at 56° to its shortest bond (to Hf)", "isotope": "14N", "quadrupole_coupling_size_MHz": 0.464, "highest_NQR_line_MHz": 0.446}, "N7": {"Vzz_1e21_V_per_m2": -1.47, "asymmetry": 0.96, "Vzz_axis": "at 38° to its shortest bond (to Hf)", "isotope": "14N", "quadrupole_coupling_size_MHz": 0.727, "highest_NQR_line_MHz": 0.719}, "N8": {"Vzz_1e21_V_per_m2": 0.99, "asymmetry": 0.51, "Vzz_axis": "at 23° to its shortest bond (to Hf)", "isotope": "14N", "quadrupole_coupling_size_MHz": 0.491, "highest_NQR_line_MHz": 0.43}, "N9": {"Vzz_1e21_V_per_m2": 1.15, "asymmetry": 0.75, "Vzz_axis": "at 69° to its shortest bond (to Hf)", "isotope": "14N", "quadrupole_coupling_size_MHz": 0.571, "highest_NQR_line_MHz": 0.535}, "N10": {"Vzz_1e21_V_per_m2": 1.83, "asymmetry": 0.52, "Vzz_axis": "at 73° to its shortest bond (to Hf)", "isotope": "14N", "quadrupole_coupling_size_MHz": 0.905, "highest_NQR_line_MHz": 0.796}, "N11": {"Vzz_1e21_V_per_m2": 1.3, "asymmetry": 0.71, "Vzz_axis": "at 86° to its shortest bond (to Hf)", "isotope": "14N", "quadrupole_coupling_size_MHz": 0.643, "highest_NQR_line_MHz": 0.597}, "N12": {"Vzz_1e21_V_per_m2": -0.96, "asymmetry": 0.84, "Vzz_axis": "at 57° to its shortest bond (to Hf)", "isotope": "14N", "quadrupole_coupling_size_MHz": 0.477, "highest_NQR_line_MHz": 0.457}, "N13": {"Vzz_1e21_V_per_m2": 1.38, "asymmetry": 0.47, "Vzz_axis": "at 78° to its shortest bond (to Hf)", "isotope": "14N", "quadrupole_coupling_size_MHz": 0.684, "highest_NQR_line_MHz": 0.594}, "N14": {"Vzz_1e21_V_per_m2": 1.41, "asymmetry": 0.35, "Vzz_axis": "at 29° to its shortest bond (to Hf)", "isotope": "14N", "quadrupole_coupling_size_MHz": 0.695, "highest_NQR_line_MHz": 0.582}, "N15": {"Vzz_1e21_V_per_m2": -1.19, "asymmetry": 0.75, "Vzz_axis": "at 49° to its shortest bond (to Hf)", "isotope": "14N", "quadrupole_coupling_size_MHz": 0.589, "highest_NQR_line_MHz": 0.552}, "N16": {"Vzz_1e21_V_per_m2": 1.51, "asymmetry": 0.88, "Vzz_axis": "at 64° to its shortest bond (to Hf)", "isotope": "14N", "quadrupole_coupling_size_MHz": 0.749, "highest_NQR_line_MHz": 0.726}}}, "structure": {"cell": {"a": 8.683, "b": 8.697, "c": 8.703, "alpha": 109.4, "beta": 109.28, "gamma": 109.41}, "sites": [["Hf", "1a", 0, 0, 0], ["Hf", "1a", 0.001, 0.4972, 0.4972], ["Hf", "1a", 0.0451, 0.2463, 0.7127], ["Hf", "1a", 0.219, 0.4575, 0.1695], ["Hf", "1a", 0.238, 0.205, 0.4525], ["Hf", "1a", 0.2668, 0.7203, 0.9865], ["Hf", "1a", 0.2845, 0.9642, 0.7393], ["Hf", "1a", 0.4777, 0.1885, 0.2234], ["Hf", "1a", 0.5068, 0.9293, 0.4328], ["Hf", "1a", 0.509, 0.4319, 0.9317], ["Hf", "1a", 0.5496, 0.7605, 0.7259], ["Hf", "1a", 0.7259, 0.474, 0.6853], ["Hf", "1a", 0.7566, 0.2094, 0.9546], ["Hf", "1a", 0.7657, 0.7199, 0.4655], ["Hf", "1a", 0.7875, 0.9645, 0.2533], ["Hf", "1a", 0.9668, 0.6826, 0.2116], ["O", "1a", 0.21, 0.9414, 0.9457], ["O", "1a", 0.2912, 0.6982, 0.7296], ["O", "1a", 0.4826, 0.4892, 0.703], ["O", "1a", 0.483, 0.6702, 0.4344], ["O", "1a", 0.4968, 0.1844, 0.4833], ["O", "1a", 0.527, 0.2292, 0.0147], ["O", "1a", 0.9873, 0.4869, 0.7407], ["O", "1a", 0.9889, 0.4372, 0.2368], ["N", "1a", 0.0203, 0.254, 0.4568], ["N", "1a", 0.0301, 0.9428, 0.2272], ["N", "1a", 0.0319, 0.7571, 0.4988], ["N", "1a", 0.2226, 0.7223, 0.2064], ["N", "1a", 0.2487, 0.1712, 0.6942], ["N", "1a", 0.2745, 0.2641, 0.2416], ["N", "1a", 0.3016, 0.4911, 0.9748], ["N", "1a", 0.5135, 0.9864, 0.6929], ["N", "1a", 0.5243, 0.9579, 0.1942], ["N", "1a", 0.7063, 0.6783, 0.1936], ["N", "1a", 0.7246, 0.4375, 0.4203], ["N", "1a", 0.7411, 0.977, 0.9991], ["N", "1a", 0.7656, 0.4509, 0.9273], ["N", "1a", 0.7888, 0.9874, 0.5153], ["N", "1a", 0.8003, 0.7473, 0.74], ["N", "1a", 0.9831, 0.208, 0.9231]], "relaxed_in": "r²SCAN", "starting_structure": "a calculated one from the Materials Project"}, "ground_state": {"method": "r²SCAN", "program": "dft", "energy_above_hull_meV_per_atom": 2, "magnetic_order": "none"}, "notes_on_the_results": {"notes": ["By Löwdin's projections, N1's p orbital along the axis of Vzz holds 1.41 electrons, and the two across it 1.45 each on average; N10's p orbital along the axis of Vzz holds 1.40 electrons, and the two across it 1.45 each on average; N3's p orbital along the axis of Vzz holds 1.42 electrons, and the two across it 1.45 each on average. These counts move charge from anions to cations, so they compare only between sites with like neighbours, and to about 0.03 electron. In our tests an imbalance of under 0.2 electron followed the gradient poorly.", "Where the asymmetry is near 1, Vzz's sign and axis say little."]}, "run_times": {"this_property": ["r²SCAN single point with electric field gradients (40 atoms, 96 k-points): 94 s on 16 vCPUs (AMD EPYC).", "r²SCAN single point (40 atoms, 96 k-points): 2.0 min on 16 vCPUs (AMD EPYC).", "Together these used 58 vCPU-minutes."]}}